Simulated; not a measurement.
{"formula": "C14H10N4S2", "space_group": "P2_1/c", "property": "Bader charges", "method": {"name": "r²SCAN+rVV10, with Bader's analysis of the density", "program": "our DFT code", "known_error": "In our tests on over 100 crystals, our DFT code's and VASP's mean charges of an element differed by 0.01 e in the median, and by about 0.3 e at most, in perchlorates, where our DFT code's match a calculation with all the electrons."}, "notes": ["Sites are numbered by element in the order of the structure's list, and are given only where an element's atoms differ by 0.05 e or more.", "A Bader charge is not an oxidation state: in a salt it's usually smaller, and in an alloy it also counts how the atoms share the space.", "Our own script averages the atoms' charges, and gives any maximum of the density on a bond between two like atoms of a non-metal or metalloid to those atoms.", "The remaining notes are on the crystal's structure and ground state.", "In a crystal of molecules, the gap in r²SCAN+rVV10 was typically 35 to 45% narrower than by G₀W₀ in our tests."], "caution": "The crystal's structure or ground state is in some doubt; see the notes after the results.", "structure": {"cell": {"a": 3.833, "b": 6.985, "c": 23.717, "beta": 102.99}, "sites": [["C", "4e", 0.012, 0.029, 0.4715], ["C", "4e", 0.0436, 0.5361, 0.1287], ["C", "4e", 0.1131, 0.2103, 0.3867], ["C", "4e", 0.0999, 0.0661, 0.5802], ["C", "4e", 0.2666, 0.5387, 0.3601], ["C", "4e", 0.2867, 0.192, 0.7972], ["C", "4e", 0.3631, 0.61, 0.3122], ["H", "4e", 0.1227, 0.4879, 0.1732], ["H", "4e", 0.2186, 0.605, 0.3987], ["H", "4e", 0.2295, 0.2046, 0.5833], ["H", "4e", 0.2773, 0.3349, 0.7795], ["H", "4e", 0.42, 0.7436, 0.8027], ["N", "4e", 0.2159, 0.1553, 0.8502], ["N", "4e", 0.3754, 0.465, 0.2733], ["S", "4e", 0.1936, 0.2499, 0.4604]], "relaxed_in": "r²SCAN+rVV10", "starting_structure": "a measured one from the Crystallography Open Database"}, "values": {"mean_charges_e": {"C": 0.26, "H": 0.11, "N": -1.32, "S": 0.25}, "charges_of_unlike_sites_e": {"C1": -0.19, "C2": 0.02, "C3": 0.22, "C4": 0.0, "C5": 0.31, "C6": 1.04, "C7": 0.44, "H1": 0.13, "H2": 0.1, "H3": 0.07, "H4": 0.15, "H5": 0.1, "N1": -1.38, "N2": -1.26}, "mean_basin_volumes_Å3": {"C": 10.1, "H": 5.9, "N": 13.3, "S": 27.3}}, "ground_state": {"method": "r²SCAN+rVV10", "program": "our DFT code", "energy_above_hull_meV_per_atom": 264, "magnetic_order": "none"}, "notes_on_the_results": {"notes": ["The remaining notes are on the crystal's structure and ground state.", "The crystal's relaxation moved far from the starting structure.", "Its volume ends 6% smaller and its cell's b ends 7% shorter than in the measured structure from which it began. The calculation leaves out thermal and zero-point expansion."]}, "run_times": {"this_property": ["Our DFT code, r²SCAN+rVV10 single point with Bader charges (60 atoms, 64 k-points): 42 s on 16 vCPUs (Intel Xeon)."]}}